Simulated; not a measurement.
{"formula": "Ca5Pd2Bi", "space_group": "I4/mcm", "property": "Bader charges", "method": {"name": "r²SCAN, with Bader's analysis of the density", "program": "our DFT code", "known_error": "In our tests on over 100 crystals, our DFT code's and VASP's mean charges of an element differed by 0.01 e in the median, and by about 0.3 e at most, in perchlorates, where our DFT code's match a calculation with all the electrons."}, "notes": ["A Bader charge is not an oxidation state: in a salt it's usually smaller, and in an alloy it also counts how the atoms share the space.", "Our own script averages the atoms' charges, and gives any maximum of the density on a bond between two like atoms of a non-metal or metalloid to those atoms.", "Electrons between the atoms, as in an electride, count as an atom's unless the density has a maximum there.", "The values leave out spin–orbit coupling."], "values": {"mean_charges_e": {"Ca": 1.28, "Pd": -2.07, "Bi": -2.27}, "mean_basin_volumes_Å3": {"Ca": 17.1, "Pd": 41.1, "Bi": 60.9}}, "structure": {"cell": {"a": 7.905, "c": 14.627}, "sites": [["Ca", "4c", 0, 0, 0], ["Ca", "16l", 0.1682, 0.6682, 0.1344], ["Pd", "8h", 0.3761, 0.8761, 0], ["Bi", "4a", 0, 0, 0.25]], "relaxed_in": "r²SCAN", "starting_structure": "a calculated one, made by putting other elements into a structure from the Materials Project or the Crystallography Open Database and relaxing it with the learned potential PET-OMat"}, "ground_state": {"method": "r²SCAN", "program": "our DFT code", "energy_above_hull_meV_per_atom": 18, "magnetic_order": "none"}, "run_times": {"this_property": ["Our DFT code, r²SCAN single point with Bader charges (16 atoms, 200 k-points): 22 s on 4 vCPUs (AMD EPYC)."]}}